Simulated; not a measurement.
{"material": "amorphous As₄₀Se₆₀", "family": "selector and phase-change alloys", "design": {"base": "As", "second": "Se", "second_percent": 60, "third": null, "third_percent": 0, "fourth": null, "fourth_percent": 0}, "nominal_atomic_percent": {"As": 40.0, "Se": 60.0}, "method": "One cell of this glass, which learned potentials quenched from the melt and DFT then relaxed. One cell's values scatter about the glass's. The melts were cooled under a load, which was chosen to bring six trial glasses near their measured densities. So fast a quench leaves more disorder than a real glass has, and the composition may really crystallise or unmix. VASP then calculated the cells in r²SCAN+rVV10 at one k-point, without spin. A cell counts as relaxed if no force is over 0.15 eV/Å. A learned potential proposes how the ions follow a strain or a field, and directions in which it slides are pinned. That can leave one cell's modulus a fifth too high. The moduli are Voigt's averages, an upper bound. Neighbours are counted within 0.4 Å of the sum of their covalent radii but not across four-membered rings, and their means are over the atoms. The mean bond length averages each kind of bond's median. The formation energy is from the elements' crystals and molecules, whose runs had their own cutoff and k-meshes, with no correction. The electrons' responses are plain r²SCAN's. The spectrum is of independent electrons on a finer mesh, with the empty bands raised by HSE06's shift. Tauc's line is fitted where α is 100,000 to 400,000 per cm. The index is at 1550 nm, from that spectrum alone. The index leaves out the defects' absorption, below the Tauc gap or under 0.25 eV in r²SCAN. A nearly gapless cell's index can be a fifth from the others'.", "check_against_measurements": {"summary": "Against measurements on chalcogenide films and glasses, this method's mean error, and its root-mean-square error in a change, were: density 3% low and 4% (32 cases, and 1 with no value); Young's modulus 14% low and 20% (32 cases); index 7% high and 11% (18 cases); dielectric constant κ 4% high and 24% (8 cases, and 2 with no value); Tauc gap 22% low and 29% (27 cases). Over amorphous materials of all sorts, they were 1% high and 2% for 50 bond lengths, and 1% high and 13% for 53 coordination numbers. Between like materials the Tauc gap did no better than predicting no change. There were too few cases to judge dielectric constant κ. No formation energy or thermal conductivity was compared.", "properties": {"density": {"bar": "met", "least_change_taken_as_resolved": "10%"}, "Young's modulus": {"bar": "missed, with an error in a change of 20%, against a bar of 13% and 44% for predicting no change", "least_change_taken_as_resolved": "22%"}, "refractive index": {"bar": "missed, with an error in a change of 11%, against a bar of 3.5% and 22% for predicting no change", "least_change_taken_as_resolved": "13%"}, "mean bond length": {"bar": "missed, with an error in a change of 2.7% among films, against a bar of 2% and 22% for predicting no change", "least_change_taken_as_resolved": "4%"}, "mean coordination number": {"bar": "missed, with an error in a change of 13% (15% among films), against a bar of 10% and 69% for predicting no change", "least_change_taken_as_resolved": "17%"}}, "failed": {"Tauc gap, between like materials": "an error in a change of 29%, against a bar of 9% and 24% for predicting no change"}}, "atoms_in_the_cell": {"As": 40, "Se": 60}, "density_g_per_cm3": 4.406, "youngs_modulus_gpa": 16.167, "mean_coordination": 2.4, "mean_bond_length_angstrom": 2.429, "formation_energy_ev_per_atom": -0.029, "refractive_index": 2.831, "tauc_gap_ev": 1.579, "bulk_modulus_gpa": 14.233, "shear_modulus_gpa": 6.167, "hse06_gap_between_levels_at_gamma_ev": 0.458, "failures": ["It gave no response to a field. Its gap in r²SCAN is under 0.25 eV, which is too narrow for a finite field."], "structure_from_the_learned_potential": {"cubic_cell_side_angstrom": 14.333, "positions_angstrom": {"As": [[4.215, 14.172, 12.5], [3.32, 9.679, 3.138], [11.163, 10.904, 6.575], [3.557, 7.334, 12.138], [7.227, 7.051, 6.097], [8.636, 6.553, 0.834], [8.624, 5.814, 3.206], [11.95, 3.281, 7.963], [4.825, 4.251, 0.822], [2.19, 10.414, 7.317], [11.608, 2.659, 10.333], [4.247, 11.288, 6.237], [3.499, 2.258, 4.507], [9.761, 2.729, 2.431], [0.574, 1.114, 10.635], [5.114, 6.442, 8.807], [7.863, 12.18, 7.244], [10.265, 4.464, 13.133], [7.514, 5.593, 11.137], [8.745, 4.43, 8.036], [12.053, 11.302, 13.177], [6.521, 1.434, 2.801], [13.219, 7.79, 7.366], [0.914, 12.841, 13.368], [7.486, 0.101, 13.822], [5.671, 8.68, 0.712], [0.219, 2.647, 5.583], [0.278, 9.564, 11.078], [12.585, 0.51, 3.097], [1.732, 5.28, 0.539], [14.321, 9.466, 4.785], [13.183, 8.013, 14.239], [13.03, 3.608, 1.712], [11.556, 11.426, 3.369], [12.846, 7.785, 10.76], [5.39, 13.276, 9.231], [10.934, 0.063, 12.404], [10.909, 5.98, 5.797], [8.592, 9.951, 2.316], [0.592, 11.655, 5.875]], "Se": [[1.738, 8.363, 6.029], [2.75, 12.241, 11.983], [0.11, 1.692, 2.13], [2.726, 3.063, 0.663], [8.04, 4.431, 14.145], [7.295, 7.317, 9.423], [4.966, 7.608, 6.709], [7.424, 10.304, 0.273], [14.06, 6.441, 9.162], [7.369, 3.567, 9.818], [13.324, 6.09, 5.644], [1.68, 0.805, 5.317], [0.578, 0.872, 13.023], [0.966, 9.48, 2.606], [13.474, 6.313, 12.545], [3.934, 0.071, 0.583], [11.67, 3.506, 3.757], [5.918, 1.868, 13.66], [0.206, 5.339, 2.448], [3.811, 3.228, 6.684], [6.653, 7.079, 3.756], [3.28, 11.908, 4.069], [9.894, 11.651, 8.463], [4.278, 5.016, 11.855], [13.886, 3.251, 10.925], [2.044, 13.03, 1.164], [7.169, 4.55, 6.255], [0.642, 9.429, 13.45], [10.936, 0.917, 1.338], [10.942, 5.929, 0.64], [13.394, 1.472, 7.349], [2.808, 2.059, 10.038], [13.342, 12.689, 2.347], [10.768, 7.554, 7.631], [5.716, 8.29, 12.661], [9.88, 11.895, 1.73], [9.975, 12.193, 12.295], [7.0, 10.867, 3.896], [13.306, 11.383, 7.674], [9.819, 2.38, 7.287], [7.211, 0.164, 8.455], [5.87, 3.761, 2.975], [10.873, 12.861, 5.173], [1.753, 4.322, 6.603], [8.525, 1.619, 4.164], [3.607, 6.252, 1.684], [2.646, 4.36, 10.185], [8.858, 1.267, 12.201], [3.566, 8.022, 9.819], [8.092, 9.932, 5.75], [10.382, 7.343, 3.859], [6.219, 12.84, 12.461], [6.387, 11.111, 8.822], [11.198, 9.063, 13.292], [3.854, 10.263, 0.866], [3.651, 13.301, 7.376], [9.898, 6.017, 11.317], [5.248, 0.637, 4.725], [13.061, 11.39, 10.972], [11.625, 0.286, 10.086]]}}, "structure_relaxed_by_dft": {"cubic_cell_side_angstrom": 14.285, "positions_angstrom": {"As": [[4.133, 14.035, 12.551], [3.214, 9.523, 3.178], [11.387, 11.078, 6.771], [3.506, 7.351, 12.078], [7.066, 7.148, 6.013], [8.475, 6.517, 0.736], [8.422, 5.724, 3.1], [12.006, 3.327, 7.955], [4.837, 4.229, 0.589], [2.212, 10.421, 7.397], [11.805, 2.674, 10.337], [4.299, 11.132, 6.244], [3.456, 2.259, 4.311], [9.746, 2.749, 2.429], [0.809, 1.06, 10.464], [5.121, 6.54, 8.855], [8.0, 12.038, 7.516], [10.255, 4.425, 13.08], [7.49, 5.722, 11.149], [8.786, 4.544, 8.202], [12.0, 11.204, 13.215], [6.567, 1.482, 2.692], [13.064, 7.79, 7.361], [0.938, 12.619, 13.205], [7.428, 0.265, 13.662], [5.597, 8.622, 0.676], [0.271, 2.693, 5.525], [0.274, 9.469, 11.083], [12.534, 0.481, 3.045], [1.627, 5.227, 0.449], [14.21, 9.608, 4.913], [13.011, 7.847, 14.24], [13.054, 3.58, 1.692], [11.263, 11.491, 3.584], [12.778, 7.734, 10.705], [5.394, 13.274, 9.184], [10.958, 0.078, 12.374], [10.849, 5.892, 5.665], [8.576, 9.905, 2.261], [0.766, 11.784, 5.917]], "Se": [[1.603, 8.383, 6.124], [2.869, 11.93, 11.991], [0.1, 1.551, 1.946], [2.744, 3.058, 0.368], [7.967, 4.363, 13.942], [7.342, 7.418, 9.342], [4.822, 7.598, 6.686], [7.138, 10.503, 0.477], [13.944, 6.369, 9.101], [7.214, 3.686, 9.8], [13.252, 6.258, 5.499], [1.689, 0.815, 5.217], [0.758, 0.725, 12.842], [0.846, 9.446, 2.718], [13.328, 6.206, 12.477], [3.845, 14.168, 0.687], [11.691, 3.465, 3.738], [5.754, 1.911, 13.349], [0.384, 5.142, 2.544], [3.913, 3.234, 6.471], [6.411, 6.947, 3.717], [3.349, 11.769, 4.071], [9.999, 11.457, 8.731], [4.376, 5.093, 11.674], [14.118, 3.205, 10.838], [1.933, 12.837, 1.139], [7.42, 4.737, 6.216], [0.534, 9.292, 13.452], [10.839, 0.872, 1.324], [10.795, 5.873, 0.712], [13.344, 1.483, 7.257], [3.054, 2.032, 9.944], [13.179, 12.515, 2.527], [10.624, 7.438, 7.526], [5.592, 8.458, 12.561], [9.543, 12.086, 2.027], [9.934, 12.189, 12.389], [6.959, 10.392, 4.085], [13.427, 11.797, 7.802], [9.794, 2.48, 7.419], [7.376, 0.023, 8.319], [5.771, 3.759, 2.82], [10.777, 12.997, 5.397], [1.851, 4.318, 6.585], [8.455, 1.757, 4.203], [3.577, 6.271, 1.38], [2.862, 4.33, 9.903], [8.899, 1.296, 12.02], [3.554, 8.14, 9.779], [8.177, 9.761, 5.913], [10.094, 7.316, 3.833], [6.252, 12.852, 12.334], [6.37, 11.052, 8.994], [11.027, 9.003, 13.44], [3.665, 10.057, 0.874], [3.787, 13.244, 7.282], [9.907, 5.966, 11.232], [5.199, 0.611, 4.515], [12.891, 11.217, 10.954], [11.741, 0.304, 10.053]]}}, "run_times": ["melt and quench on a learned NEP in LAMMPS, and an anneal on PET-MAD-S 1.6, 6 runs (100 atoms): 1,158 to 1,281 s each on 4 vCPUs (AMD EPYC).", "r²SCAN+rVV10 relaxation in VASP, 6 runs (100 atoms): 591 to 2,623 s each on 16 vCPUs (AMD EPYC, Intel Xeon).", "r²SCAN response to a field in VASP, 3 runs (100 atoms): 1,380 to 2,401 s each on 16 vCPUs (AMD EPYC, Intel Xeon).", "r²SCAN+rVV10 force constants in VASP, 3 runs (100 atoms): 415 to 450 s each on 16 vCPUs (AMD EPYC, Intel Xeon).", "r²SCAN+rVV10 elastic constants in VASP, 6 runs (100 atoms): 533 to 1,051 s each on 16 vCPUs (AMD EPYC, Intel Xeon).", "HSE06 levels in VASP, 4 runs (100 atoms): 165 to 238 s each on 16 vCPUs (AMD EPYC, Intel Xeon).", "r²SCAN optical spectrum in VASP, 4 runs (100 atoms): 398 to 748 s each on 16 vCPUs (AMD EPYC, Intel Xeon).", "r²SCAN response to a field in VASP, with no result: 75 s on 16 vCPUs (AMD EPYC)."]}